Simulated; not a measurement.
{"formula": "FeAlTiO5", "space_group": "Cmc2_1", "property": "dielectric response", "method": {"name": "r²SCAN+U (U = 2.5 eV on Fe and 1.4 eV on Ti) finite displacements for the vibrations and the Born charges, by forces and Berry phases, and HSE06 perturbation theory for the electronic permittivity, at 0 K, in its magnetic order and averaged over that order's domains", "program": "dft", "known_error": "In our tests of this method on magnetic insulators in which HSE06 gave a value, most of them with a U, the electronic permittivity was typically 5% from the measured one (12 crystals, whose mean errors reached 10%), and the static one typically 7% (15, many measured at room temperature, whose mean errors reached 21%)."}, "notes": ["Perturbation theory here doesn't take r²SCAN with spin, so the electronic permittivity is HSE06's, on the same structure.", "The indices and the reflectance, at normal incidence, hold well below the gap and above the vibrations, and the polarisability is by Clausius and Mossotti's relation. A single permittivity is a mean over directions, and the single index and the reflectance follow from the mean electronic permittivity. The principal indices are listed lowest first, and the birefringence is their spread.", "Tensors have x along a and y in the plane of a and b, and a Born tensor is that of the atom at its site's listed position, with a row for each direction of the field. An element's sites are numbered in the structure's order.", "The listed frequencies are harmonic, at Γ and transverse, with each degenerate set given once. Stability away from Γ wasn't calculated.", "The static permittivity is for a cell that keeps its shape, so it leaves out any part from a piezoelectric strain.", "The remaining notes are on the crystal's structure and ground state.", "In our tests on oxides, the gap in r²SCAN with a U missed measured ones by 0.5 eV on average, and was about as often too wide as too narrow.", "r²SCAN+U can choose the wrong magnetic order, or give one to a crystal that really has none."], "values": {"static_permittivity": 15.6, "electronic_permittivity": 4.35, "ionic_permittivity": 11.3, "refractive_index": 2.08, "principal_refractive_indices": [2.006, 2.121, 2.126], "birefringence": 0.119, "reflectance_below_the_gap": 0.124, "electronic_polarisability_Å3_per_formula_unit": 10.9, "static_permittivity_tensor": [[13.9, 0, 0], [0, 16.0, 0], [0, 0, 16.9]], "electronic_permittivity_tensor": [[4.5, 0, 0], [0, 4.52, 0], [0, 0, 4.03]], "born_charges_e": [{"site": "Fe", "mean": 3.47, "tensor": [[3.69, 0, 0], [0, 3.78, -0.27], [0, -0.64, 2.95]]}, {"site": "Al", "mean": 3.29, "tensor": [[2.83, 0, 0], [0, 3.28, 0.03], [0, -0.08, 3.77]]}, {"site": "Ti", "mean": 4.96, "tensor": [[5.45, 0, 0], [0, 5.26, 0.27], [0, 0.51, 4.18]]}, {"site": "O1", "mean": -2.24, "tensor": [[-1.0, 0, 0], [0, -3.7, -0.25], [0, -0.42, -2.02]]}, {"site": "O2", "mean": -2.14, "tensor": [[-0.97, 0, 0], [0, -2.82, -0.25], [0, -0.16, -2.62]]}, {"site": "O3", "mean": -2.38, "tensor": [[-2.34, 0, 0], [0, -1.79, -0.2], [0, -0.23, -3.0]]}, {"site": "O4", "mean": -2.36, "tensor": [[-3.22, 0, 0], [0, -2.15, 0.42], [0, 0.13, -1.71]]}, {"site": "O5", "mean": -2.61, "tensor": [[-4.43, 0, 0], [0, -1.86, -0.13], [0, 0.04, -1.54]]}], "infrared_active_frequencies_cm-1": [126, 173, 175, 193, 205, 210, 216, 245, 275, 286, 300, 315, 321, 322, 343, 349, 403, 416, 426, 434, 446, 454, 477, 478, 493, 496, 511, 524, 593, 609, 655, 673, 674, 717, 769, 798, 808], "permittivity_that_each_adds": [0.2, 0.06, 0.16, 0.01, 0.5, 0.85, 0.12, 0.07, 0.5, 0.44, 0.53, 1.72, 0.15, 0.18, 0.53, 0.42, 0.2, 0.01, 0.02, 0.31, 0.17, 0.04, 0.56, 0.22, 2.21, 0.18, 0.02, 0.3, 0.1, 0.03, 0.0, 0.15, 0.09, 0.04, 0.15, 0.05, 0.0], "other_optical_frequencies_cm-1": [152, 161, 219, 273, 315, 515, 599, 704], "highest_polar_longitudinal_frequency_cm-1": 894}, "structure": {"cell": {"a": 3.699, "b": 9.676, "c": 9.662}, "sites": [["Fe", "4a", 0, 0.1381, 0], ["Al", "4a", 0, 0.1886, 0.3215], ["Ti", "4a", 0, 0.1321, 0.6359], ["O", "4a", 0, 0.0482, 0.1908], ["O", "4a", 0, 0.0537, 0.4549], ["O", "4a", 0, 0.2558, 0.8159], ["O", "4a", 0, 0.3039, 0.4912], ["O", "4a", 0, 0.314, 0.1575]], "relaxed_in": "r²SCAN+U (U = 2.5 eV on Fe and 1.4 eV on Ti)", "starting_structure": "a calculated one from the Materials Project"}, "ground_state": {"method": "r²SCAN+U", "program": "dft", "energy_above_hull_meV_per_atom": 37, "magnetic_order": "antiferromagnetic"}, "notes_on_the_results": {"notes": ["Of the 11.3 that the ions add to the mean permittivity, 2.21 comes from the vibration at 493 cm⁻¹ (kinetic energy 74% O and 16% Al) and 1.72 from that at 315 cm⁻¹ (69% O, 17% Fe and 12% Ti). The lowest vibration that adds 0.1 or more is at 126 cm⁻¹ (47% O, 28% Ti and 24% Fe), and adds 0.20. The polar vibrations' mean frequency, weighted by what each adds and taken over inverse squares, is 306 cm⁻¹.", "The lowest optical vibration's kinetic energy is 47% O, 28% Ti and 24% Fe, and the highest one's 95% O.", "For comparison, the crystal was relaxed again and calculated wholly in PBEsol, with a U of 3.5 eV on Fe. Its volume there is 0.3% smaller. Its gap on the k-mesh is then 2.07 eV. That gives a mean electronic permittivity of 5.35 and a static one of 17.7, with the lowest vibration at 123 cm⁻¹. That relaxation, and any run in PBEsol with phonons or Berry phases, count in this record's times, but not in its values."]}, "run_times": {"this_property": ["r²SCAN+U finite-difference Γ-point phonons with their ground state (32 atoms, 48 k-points, spin-polarised): 20 min on 16 vCPUs (Intel Xeon).", "r²SCAN+U single point with Berry-phase polarisation, 49 runs (32 atoms, 72 k-points, spin-polarised): 26 s to 2.1 min each on 16 vCPUs, summing to 53 min.", "HSE06 single point (32 atoms, 12 k-points, spin-polarised): 43 s on 16 vCPUs (Intel Xeon).", "HSE06 DFPT permittivity and Born charges with their ground state (32 atoms, 12 k-points, further k-points of its own for the field's response, spin-polarised): 5.5 min on 32 vCPUs (Intel Xeon).", "PBEsol+U single point, 2 runs (32 atoms, spin-polarised): 56 s (36 k-points) and 2.6 min (108 k-points) on 4 vCPUs (Intel Xeon).", "PBEsol+U relaxation (32 atoms, 36 k-points, spin-polarised, 6 steps): 2.4 min on 4 vCPUs (Intel Xeon Platinum 8259CL).", "PBEsol+U single point with band energies, 2 runs (32 atoms, 108 k-points, spin-polarised): 96 s (bands at 15 k-points) and 5.1 min (bands at 77 k-points) on 4 vCPUs (Intel Xeon).", "PBEsol+U DFPT Γ-point phonons, permittivity and Born charges with their ground state (32 atoms, 48 k-points, further k-points of its own for the field's response, spin-polarised): 4.5 min on 16 vCPUs (Intel Xeon).", "Together these used 25 vCPU-hours."]}}